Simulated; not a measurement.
{"formula": "Lu5Pd2Sb", "space_group": "I4/mcm", "property": "relaxed structure and formation energy", "method": {"name": "r²SCAN", "program": "dft", "known_error": "On alloys and other crystals with few anions or none in our tests, it missed measured formation enthalpies by 0.05 eV per atom and volumes by 1.5% on average. Its competing phases and elements may have used any of our builds. Put on one zero, their energies agreed within 0.13 meV per atom in nine of ten, but about one magnetic run in fifty ended in another state."}, "notes": ["A learned potential took the relaxation's first steps, and DFT finished it. No distortion of lower symmetry was looked for, except any that an order of spins or orbitals brings, so the crystal may be unstable against one.", "The values with spin–orbit coupling rest on a further run, with no atom moved. All the others leave it out.", "The hull is built from a list of measured and predicted phases of these elements, in the same method. Most of those were relaxed by a learned potential and then loosely by DFT, which in a few left the potential's cell as it was.", "In our tests the cohesive energies of 22 transition metals missed by 0.4 eV per atom on average, and a compound carries its elements' errors in proportion.", "The states at the Fermi level are averaged over about 0.1 eV.", "A label such as Lu1 counts that element's sites, in the structure's order.", "The formation energy is relative to hcp Lu (ferromagnetic in r²SCAN, unlike the real metal; the moments lower that metal by about 25 meV per Lu atom), fcc Pd (ferromagnetic in r²SCAN, unlike the real metal; the moments lower that metal by about 10 meV per Pd atom) and rhombohedral Sb.", "Our list of phases has no other structure of this formula, so none was compared."], "structure": {"cell": {"a": 7.535, "c": 13.363}, "sites": [["Lu", "4c", 0, 0, 0], ["Lu", "16l", 0.155, 0.655, 0.1436], ["Pd", "8h", 0.3623, 0.8623, 0], ["Sb", "4a", 0, 0, 0.25]], "relaxed_in": "r²SCAN", "before_relaxation": {"source": "a calculated one from the Materials Project", "space_group": "I4/mcm", "cell": {"a": 7.531, "c": 13.356}, "sites": [["Lu", "4c", 0, 0, 0], ["Lu", "16l", 0.1549, 0.6549, 0.1428], ["Pd", "8h", 0.3626, 0.8626, 0], ["Sb", "4a", 0, 0, 0.25]]}}, "values": {"formation_energy_eV_per_atom": -0.813, "energy_above_hull_meV_per_atom": 0, "cohesive_energy_eV_per_atom": 4.86, "band_gap_eV": 0.0, "states_at_fermi_level_per_eV_per_atom": 0.44, "unenhanced_sommerfeld_coefficient_mJ_per_K2_per_mol_of_atoms": 1.03, "density_g_per_cm3": 10.59, "volume_Å3_per_atom": 23.71, "magnetic_order": "none", "formation_energy_with_spin_orbit_eV_per_atom": -0.813, "band_gap_with_spin_orbit_eV": 0.0, "states_at_fermi_level_with_spin_orbit_per_eV_per_atom": 0.44, "dimensions_of_bonding": 3, "is_polar": false, "nearest_neighbours_Å": {"Lu–Pd": 2.92, "Lu–Sb": 3.18}, "neighbours": {"Lu1": "4 Pd at 2.92 Å, 2 Sb at 3.34 Å and 8 Lu at 3.44 Å", "Lu2": "3 Pd at 2.93 Å, 2 Sb at 3.18 Å and 6 Lu at 3.30 to 3.68 Å", "Pd": "8 Lu (2 at 2.92 and 6 at 2.93 Å) and 1 Pd at 2.94 Å", "Sb": "10 Lu (8 at 3.18 and 2 at 3.34 Å)"}, "lowest_mixture_of_other_formulas": [{"formula": "Lu5PdSb2", "space_group": "Pnma", "share_of_atoms": 0.5, "formation_energy_eV_per_atom": -0.879, "structure_is_by_analogy": true}, {"formula": "Lu2Pd", "space_group": "Pnma", "share_of_atoms": 0.375, "formation_energy_eV_per_atom": -0.659, "structure_is_by_analogy": true}, {"formula": "LuPd", "space_group": "Pnma", "share_of_atoms": 0.125, "formation_energy_eV_per_atom": -0.948, "structure_is_by_analogy": true}], "energy_above_that_mixture_meV_per_atom": -8}, "notes_on_the_results": {"notes": ["The LuPd in the mixture lies 7 meV per atom below a measured form, which is in space group Pm-3m (COD 1523057).", "The relaxed crystal is itself among the listed phases, one from the Materials Project, and the Materials Project or the COD lists a sample in its space group.", "No lower state came from starting with parallel spins."]}, "run_times": {"relaxation_and_ground_state": ["r²SCAN single point, 3 runs (16 atoms): from 16 s (5×5×5 k-mesh, light settings) to 28 s (245 k-points) on 4 vCPUs (AMD EPYC), summing to 68 s.", "r²SCAN single point, 2 runs (16 atoms, 5×5×5 k-mesh, spin-polarised, light settings): 13 to 14 s each on 16 vCPUs (AMD EPYC).", "r²SCAN relaxation (16 atoms, 5×5×5 k-mesh, 5 steps): 16 s on 16 vCPUs (AMD EPYC).", "r²SCAN single point with band energies (16 atoms, 147 k-points, bands at 70 k-points): 22 s on 16 vCPUs (AMD EPYC).", "r²SCAN single point with density of states (16 atoms, 75 k-points, 600-point k-mesh for the density of states): 18 s on 16 vCPUs (AMD EPYC).", "r²SCAN+SOC single point with density of states (16 atoms, 75 k-points, 600-point k-mesh for the density of states): 90 s on 16 vCPUs (AMD EPYC).", "Together these used 51 vCPU-minutes."]}}